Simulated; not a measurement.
{"formula": "MgPdIn4", "space_group": "Cmcm", "property": "relaxed structure and formation energy", "method": {"name": "r²SCAN", "program": "dft", "known_error": "On alloys and other crystals with few anions or none in our tests, it missed measured formation enthalpies by 0.05 eV per atom and volumes by 1.5% on average. Its competing phases and elements may have used any of our builds. Put on one zero, their energies agreed within 0.13 meV per atom in nine of ten, but about one magnetic run in fifty ended in another state."}, "notes": ["A learned potential took the relaxation's first steps, and DFT finished it. No distortion of lower symmetry was looked for, except any that an order of spins or orbitals brings, so the crystal may be unstable against one.", "The hull is built from a list of measured and predicted phases of these elements, in the same method. Most of those were relaxed by a learned potential and then loosely by DFT, which in a few left the potential's cell as it was.", "In our tests the cohesive energies of 22 transition metals missed by 0.4 eV per atom on average, and a compound carries its elements' errors in proportion.", "The states at the Fermi level are averaged over about 0.1 eV.", "A label such as In1 counts that element's sites, in the structure's order.", "The formation energy is relative to hcp Mg, fcc Pd (ferromagnetic in r²SCAN, unlike the real metal; the moments lower that metal by about 10 meV per Pd atom) and tetragonal In."], "values": {"formation_energy_eV_per_atom": -0.273, "energy_above_hull_meV_per_atom": 34, "cohesive_energy_eV_per_atom": 2.84, "band_gap_eV": 0.0, "states_at_fermi_level_per_eV_per_atom": 0.25, "unenhanced_sommerfeld_coefficient_mJ_per_K2_per_mol_of_atoms": 0.6, "density_g_per_cm3": 7.18, "volume_Å3_per_atom": 22.75, "magnetic_order": "none", "dimensions_of_bonding": 3, "is_polar": false, "nearest_neighbours_Å": {"Pd–In": 2.78, "Mg–Pd": 2.82, "In–In": 2.89}, "neighbours": {"Mg": "2 Pd at 2.82 Å and 11 In at 3.04 to 3.64 Å", "Pd": "7 In (2 at 2.78, 1 at 2.79 and 4 at 2.82 Å) and 2 Mg at 2.82 Å", "In1": "6 In (2 at 2.89 and 4 at 3.12 Å) and 4 Mg at 3.64 Å", "In2": "1 Pd at 2.79 Å, 1 Mg at 3.04 Å and 8 In (4 at 3.12 and 4 at 3.29 Å)", "In3": "3 Pd (1 at 2.78 and 2 at 2.82 Å), 6 In at 2.89 to 3.31 Å and 3 Mg (1 at 3.21 and 2 at 3.39 Å)"}, "lowest_mixture_of_other_formulas": [{"formula": "Pd3In7", "space_group": "Im-3m", "share_of_atoms": 0.485, "formation_energy_eV_per_atom": -0.458, "structure_is_from": "the Materials Project"}, {"formula": "Mg2In5", "space_group": "P4/mbm", "share_of_atoms": 0.399, "formation_energy_eV_per_atom": -0.096, "structure_is_by_analogy": true}, {"formula": "Mg5Pd2In4", "space_group": "Pbam", "share_of_atoms": 0.116, "formation_energy_eV_per_atom": -0.38, "structure_is_from": "Alexandria"}], "energy_above_that_mixture_meV_per_atom": 32}, "structure": {"cell": {"a": 4.216, "b": 15.403, "c": 8.408}, "sites": [["Mg", "4c", 0, 0.3639, 0.25], ["Pd", "4c", 0, 0.7424, 0.25], ["In", "4a", 0, 0, 0], ["In", "4c", 0, 0.5611, 0.25], ["In", "8f", 0, 0.1851, 0.0532]], "relaxed_in": "r²SCAN", "before_relaxation": {"source": "a guess, made by putting other elements into another crystal's structure, and relaxing or resizing it with learned potentials", "space_group": "Cmcm", "cell": {"a": 4.151, "b": 15.577, "c": 8.386}, "sites": [["Mg", "4c", 0, 0.3647, 0.25], ["Pd", "4c", 0, 0.7396, 0.25], ["In", "4a", 0, 0, 0], ["In", "4c", 0, 0.5616, 0.25], ["In", "8f", 0, 0.1839, 0.0495]]}}, "notes_on_the_results": {"notes": ["The crystal lies 34 meV per atom above another structure of this formula, one from Alexandria in space group I4/mcm. That structure has a formation energy of −0.306 eV per atom and 22.1 Å³ per atom, and is listed with 12 atoms in its primitive cell. On its own mesh of k-points, that structure's gap is zero in r²SCAN.", "The relaxed crystal is itself among the listed phases, one built by analogy with a form of CaPdIn₄.", "No moments survive from a start with parallel spins."]}, "run_times": {"relaxation_and_ground_state": ["The learned potential PET-MAD, first guess at the structure, which DFT may not use (12 atoms): 10 s on 4 vCPUs (Intel Xeon).", "r²SCAN single point, 3 runs (12 atoms): from 8 s (40 k-points, spin-polarised) to 39 s (144 k-points, spin-polarised, light settings) on 4 vCPUs, summing to 69 s.", "r²SCAN single point (12 atoms, 400 k-points): 11 s on 16 vCPUs (AMD EPYC).", "r²SCAN relaxation, 2 runs (12 atoms): 15 s (400 k-points, 4 steps) and 19 s (160 k-points, 5 steps) on 16 vCPUs.", "r²SCAN single point with band energies (12 atoms, 192 k-points, bands at 168 k-points): 14 s on 16 vCPUs (AMD EPYC).", "Together these used 21 vCPU-minutes."]}}